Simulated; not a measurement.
{"formula": "Cd3O2", "space_group": "Cc", "property": "band gap", "method": {"name": "HSE06, without phonons or spin–orbit coupling, but for the values that name the coupling", "program": "dft", "known_error": "In our tests on 31 oxides and halides of Zn, Cd, Ga, In, Ge, Sn or Sb, HSE06's gap was nearly always narrower than the measured one, by 0.55 eV on average."}, "notes": ["HSE06's band edges were sought on its k-mesh, at points where the ground state's bands lie at or near their edges, and where its own levels pointed to a narrower gap. So a place that symmetry doesn't fix is usually taken from those bands, and is only rough.", "Coordinates of k are in the reciprocal axes of the conventional cell."], "values": {"band_gap_eV": 1.34, "gap_type": "indirect", "valence_top_at": "near k = (0.4, 0, 0)", "conduction_bottom_at": "near k = (0.4, 0.48, 0.17)", "least_direct_gap_eV": 1.62, "least_direct_gap_at": "near k = (0.42, 0.41, 0.1)", "band_gap_with_spin_orbit_eV": 1.33}, "structure": {"cell": {"a": 5.826, "b": 10.12, "c": 5.962, "beta": 109.21}, "sites": [["Cd", "4a", 0.0011, 0.062, 0.0092], ["Cd", "4a", 0, 0.2221, 0.5], ["Cd", "4a", 0.4278, 0.082, 0.4991], ["O", "4a", 0.1052, 0.2499, 0.893], ["O", "4a", 0.1095, 0.414, 0.3937]], "relaxed_in": "r²SCAN", "starting_structure": "a calculated one from the Alexandria database"}, "ground_state": {"method": "r²SCAN", "program": "dft", "energy_above_hull_meV_per_atom": 89, "band_gap_eV": 0.99, "magnetic_order": "none"}, "notes_on_the_results": {"notes": ["The gap with spin–orbit coupling is HSE06's, less the 0.01 eV that the coupling takes from the gap in r²SCAN on this structure."]}, "run_times": {"this_property": ["HSE06 single point with band energies (10 atoms, 100 k-points, bands at 7 k-points): 82 s on 16 vCPUs (Intel Xeon).", "r²SCAN+SOC single point with band energies (10 atoms, 4×4×4 k-mesh, with a search for the band edges over many further k-points): 39 s on 16 vCPUs (Intel Xeon).", "Together these used 32 vCPU-minutes.", "Of these, the runs added for a study of the band edges with spin–orbit coupling (methods run: r²SCAN+SOC) used 10 vCPU-minutes.", "A calculation may also rest on runs that weren't added for it."]}}